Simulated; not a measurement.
{"material": "amorphous Ta₀.₉Y₀.₁O₂.₄ on monolayer WS₂", "family": "amorphous insulators on monolayer channels", "design": {"channel": "WS2", "host": "Ta", "guest": "Y", "share": 0.1, "nitrogen": 0}, "what": "one periodic stack of amorphous Ta₀.₉Y₀.₁O₂.₄ and monolayer WS₂, with two interfaces", "formula": "Ta29W12Y3H8O81S24", "method": "A stack is periodic, with one perfect trigonal prismatic sheet of 12 formula units between the two faces of a film of the insulator. The film was melted and quenched alone by the learned potential PET-MAD, with every mass set to 25 u, and four hydrogens on each face, which extra anions balance (two H₂O in an oxide). Restraints kept it within 21 Å, the anions apart, and each hydrogen on an anion near its face. That potential, with D3's dispersion, laid the sheet on the film and set the stack's height. Then r²SCAN+rVV10 relaxed its atoms for up to about eight steps at Γ, and r²SCAN at one other k-point lined up the sheet and the film's middle by the potentials at their atoms. The insulator's edges are medians over 6 cells of the glass alone, which PET-MAD quenched and r²SCAN relaxed. They are from PBE0 with 1/ε∞ of exact exchange, in one snapshot of PET-MAD's zero-point and 300 K vibrations. The sheet is cut from the 2H crystal, as r²SCAN+rVV10 relaxes that. Its edges are the free sheet's in HSE06, each moved as spin–orbit coupling moves r²SCAN's. The code is our DFT code, but for the crystal, the spin–orbit shifts and the glass's ε∞, which are VASP's.", "check_against_measurements": {"summary": "This method failed its check, against 20 barriers for holes by photoemission on MoS₂ and WS₂ of one or more layers. A change of insulator was 1.31 eV off (root mean square), where 0.5 was allowed and predicting no change gives 1.28. The values were 1.0 eV off, and the worst, one each of TiO₂ and ZnO, 2.5 eV. Three changes of channel on silica were 0.95 eV off, against 0.57. Six conduction edges by internal photoemission were from 0.4 eV too low to 1.4 eV too high. These figures are from before hydrogen was tethered to the anions in the melt. The channel's gap, which the barrier for electrons subtracts, is unchecked, as are the density, the permittivity and the bonds.", "properties": {}}, "caveats": ["The barriers rest on the dipoles of the film's faces, which the potential and the assumed amount of hydrogen set, and the standard errors leave that out. The potential feels no long-range field, and nothing keeps a film unpolarised. So a stack's barriers are for the film's middle, between faces whose own can differ by 2 eV. An insulator that is grown on a sheet may meet it quite differently, and its screening of the sheet's gap isn't included.", "A stack has a gap if r²SCAN gives it over 0.3 eV at its one k-point. The others are averaged in, and the mean is unsound if they are the majority.", "By our own rule, a cell is partly crystallised if its cations' strongest Bragg peak is over half a perfect crystal's. Glassy ones have 0.15 to 0.4 of it, and some lie between.", "The hybrid's gaps of these glasses can miss those of real films by about 2 eV either way. Silica's is 9.9 eV against a measured 8.9 (Afanas'ev and Stesmans, 2000).", "The quick quench leaves defects in some films, such as molecules of water, or silicon with under four anions."], "this_stack": {"electron_barrier_ev": 0.583, "hole_barrier_ev": 2.897, "r2scan_gap_at_one_k_point_ev": 2.018}, "mean_of_all_stacks": {"electron_barrier_ev": 0.688, "hole_barrier_ev": 2.789, "percent_with_a_gap": 100.0}, "partly_crystallised": false, "strongest_bragg_peak_of_the_cations": 0.267, "closest_pair_across_without_hydrogen": {"atoms": "S–O", "angstrom": 2.73}, "hydrogens_on_no_anion": 0, "oxygens_with_two_or_more_hydrogens": 1, "quench_ps": 14.4, "structure_from_learned_potential": {"lattice_angstrom": [[10.97, 0.0, 0.0], [-5.485, 9.5, 0.0], [0.0, 0.0, 26.262]], "sites_fractional": [["W", 0.1599, 0.6499, 0.0684], ["S", 0.8277, 0.3162, 0.0082], ["S", 0.8265, 0.3172, 0.1272], ["W", 0.3267, 0.9838, 0.0676], ["S", 0.9944, 0.6498, 0.0094], ["S", 0.99, 0.6475, 0.1264], ["W", 0.1603, 0.1503, 0.0675], ["S", 0.8273, 0.8167, 0.0081], ["S", 0.8266, 0.8164, 0.1269], ["W", 0.3259, 0.4828, 0.0676], ["S", 0.9933, 0.1501, 0.0082], ["S", 0.9936, 0.1494, 0.1272], ["W", 0.4932, 0.8174, 0.0674], ["S", 0.1596, 0.4841, 0.0085], ["S", 0.1602, 0.484, 0.1276], ["W", 0.4932, 0.3171, 0.0673], ["S", 0.1599, 0.9827, 0.0079], ["S", 0.16, 0.9832, 0.1269], ["W", 0.6602, 0.6502, 0.0673], ["S", 0.3267, 0.3171, 0.0079], ["S", 0.3269, 0.3167, 0.127], ["W", 0.827, 0.9834, 0.0677], ["S", 0.4931, 0.6504, 0.0081], ["S", 0.4933, 0.651, 0.1263], ["W", 0.6605, 0.1506, 0.0676], ["S", 0.3258, 0.8165, 0.0083], ["S", 0.3271, 0.818, 0.1271], ["W", 0.8257, 0.4821, 0.0672], ["S", 0.4939, 0.1501, 0.0081], ["S", 0.4935, 0.1506, 0.1268], ["W", 0.9932, 0.8164, 0.0678], ["S", 0.6605, 0.484, 0.0076], ["S", 0.6602, 0.4842, 0.1267], ["W", 0.9938, 0.3165, 0.068], ["S", 0.6606, 0.9838, 0.0082], ["S", 0.6598, 0.9836, 0.1269], ["Ta", 0.4779, 0.2522, 0.7586], ["Ta", 0.7745, 0.8794, 0.2777], ["O", 0.112, 0.7634, 0.2135], ["Ta", 0.0536, 0.251, 0.5697], ["O", 0.8227, 0.2364, 0.8143], ["O", 0.7464, 0.3647, 0.3704], ["O", 0.9069, 0.5946, 0.5695], ["O", 0.8799, 0.2694, 0.7109], ["O", 0.5072, 0.4457, 0.7513], ["O", 0.9106, 0.0521, 0.5399], ["O", 0.763, 0.7473, 0.7731], ["Ta", 0.7527, 0.3619, 0.8251], ["O", 0.4282, 0.4923, 0.6508], ["O", 0.6778, 0.0964, 0.6507], ["Ta", 0.4347, 0.5365, 0.5781], ["O", 0.5618, 0.9431, 0.3643], ["O", 0.5331, 0.1575, 0.2995], ["O", 0.9697, 0.334, 0.6075], ["O", 0.5774, 0.7336, 0.7165], ["Y", 0.7216, 0.1601, 0.3338], ["Ta", 0.5548, 0.6388, 0.7809], ["Ta", 0.635, 0.904, 0.6796], ["O", 0.655, 0.0094, 0.7479], ["O", 0.4557, 0.1959, 0.5314], ["O", 0.8677, 0.4663, 0.6675], ["O", 0.5527, 0.279, 0.8277], ["Ta", 0.3619, 0.1051, 0.3252], ["O", 0.3309, 0.5182, 0.7611], ["O", 0.1198, 0.5341, 0.5125], ["O", 0.307, 0.2207, 0.7142], ["O", 0.6338, 0.5813, 0.5855], ["O", 0.4253, 0.4445, 0.5149], ["Ta", 0.3204, 0.3959, 0.7058], ["O", 0.7936, 0.0542, 0.2788], ["Ta", 0.8511, 0.111, 0.4689], ["Ta", 0.3596, 0.2714, 0.4801], ["O", 0.9653, 0.0751, 0.794], ["O", 0.0492, 0.8907, 0.3769], ["O", 0.8761, 0.6168, 0.3899], ["O", 0.6867, 0.3322, 0.7474], ["O", 0.5866, 0.5847, 0.846], ["O", 0.4512, 0.8235, 0.658], ["O", 0.4325, 0.9424, 0.4666], ["O", 0.1428, 0.3554, 0.6879], ["Ta", 0.0369, 0.6391, 0.5096], ["O", 0.4899, 0.142, 0.7029], ["O", 0.1855, 0.1791, 0.5325], ["O", 0.1707, 0.6611, 0.8323], ["O", 0.6368, 0.351, 0.63], ["O", 0.7099, 0.1443, 0.5054], ["O", 0.169, 0.6089, 0.6326], ["Ta", 0.519, 0.0732, 0.5201], ["Y", 0.8298, 0.795, 0.4136], ["Ta", 0.689, 0.2571, 0.6776], ["O", 0.8897, 0.3657, 0.2934], ["Ta", 0.2766, 0.6701, 0.7769], ["O", 0.7428, 0.884, 0.6264], ["Ta", 0.2392, 0.9512, 0.7219], ["O", 0.2508, 0.8941, 0.6542], ["O", 0.5222, 0.3014, 0.4415], ["O", 0.0044, 0.8988, 0.5802], ["O", 0.8524, 0.7207, 0.6579], ["Ta", 0.513, 0.8531, 0.4248], ["O", 0.4093, 0.6876, 0.5708], ["O", 0.0146, 0.2779, 0.4942], ["Ta", 0.9442, 0.523, 0.3452], ["O", 0.2363, 0.3997, 0.582], ["Ta", 0.0377, 0.4548, 0.6703], ["O", 0.6855, 0.8965, 0.455], ["O", 0.9558, 0.0112, 0.452], ["O", 0.4641, 0.735, 0.8073], ["O", 0.8758, 0.5529, 0.8112], ["Ta", 0.7168, 0.4573, 0.43], ["O", 0.3449, 0.2613, 0.3416], ["O", 0.228, 0.913, 0.8675], ["O", 0.9996, 0.81, 0.4806], ["O", 0.1444, 0.7131, 0.4432], ["O", 0.8489, 0.9781, 0.7113], ["O", 0.0327, 0.1263, 0.6258], ["Ta", 0.9324, 0.9316, 0.6422], ["O", 0.9675, 0.8591, 0.8386], ["Ta", 0.0424, 0.991, 0.5151], ["O", 0.0815, 0.822, 0.765], ["O", 0.2242, 0.9891, 0.2798], ["O", 0.8715, 0.6126, 0.2838], ["O", 0.4675, 0.9637, 0.5763], ["O", 0.8503, 0.4877, 0.4796], ["O", 0.0654, 0.9635, 0.7019], ["Ta", 0.8432, 0.1291, 0.7594], ["Ta", 0.0591, 0.7996, 0.271], ["Ta", 0.7746, 0.5577, 0.6182], ["O", 0.3343, 0.9883, 0.3813], ["O", 0.6207, 0.7485, 0.2383], ["Ta", 0.1693, 0.8894, 0.4233], ["O", 0.837, 0.1647, 0.4053], ["O", 0.1187, 0.5549, 0.7336], ["O", 0.9387, 0.8827, 0.2557], ["O", 0.2663, 0.3175, 0.4318], ["O", 0.7432, 0.8137, 0.3424], ["O", 0.1031, 0.6959, 0.3209], ["O", 0.0466, 0.4684, 0.3841], ["Ta", 0.3068, 0.7927, 0.6071], ["Ta", 0.9426, 0.8981, 0.769], ["Ta", 0.0272, 0.7209, 0.8445], ["O", 0.3887, 0.6642, 0.4215], ["O", 0.3255, 0.0735, 0.7824], ["O", 0.666, 0.5913, 0.4395], ["O", 0.7801, 0.3915, 0.8953], ["O", 0.226, 0.0472, 0.4687], ["O", 0.3189, 0.8391, 0.7457], ["Y", 0.187, 0.474, 0.4421], ["O", 0.189, 0.7851, 0.5519], ["O", 0.9676, 0.6598, 0.9063], ["H", 0.5757, 0.7372, 0.2058], ["H", 0.7846, 0.5706, 0.2653], ["H", 0.3127, 0.2901, 0.3721], ["H", 0.9549, 0.3704, 0.268], ["H", 0.8472, 0.4854, 0.9097], ["H", 0.2744, 0.9793, 0.8387], ["H", 0.6552, 0.605, 0.8721], ["H", 0.2104, 0.9659, 0.893]]}, "structure_after_r2scan": {"lattice_angstrom": [[10.97, 0.0, 0.0], [-5.485, 9.5, 0.0], [0.0, 0.0, 26.262]], "sites_fractional": [["W", 0.1327, 0.6074, 0.07], ["S", 0.7993, 0.2731, 0.0098], ["S", 0.7991, 0.2736, 0.1295], ["W", 0.2993, 0.9408, 0.0693], ["S", 0.9655, 0.6055, 0.0108], ["S", 0.9635, 0.6051, 0.1289], ["W", 0.133, 0.1078, 0.0689], ["S", 0.8, 0.7742, 0.0094], ["S", 0.8, 0.7741, 0.129], ["W", 0.2992, 0.4409, 0.0694], ["S", 0.9659, 0.108, 0.0095], ["S", 0.9665, 0.1072, 0.1291], ["W", 0.466, 0.7748, 0.0691], ["S", 0.1324, 0.4411, 0.0099], ["S", 0.1328, 0.4407, 0.1295], ["W", 0.4659, 0.2744, 0.0692], ["S", 0.1328, 0.9403, 0.0092], ["S", 0.1327, 0.9419, 0.1286], ["W", 0.6333, 0.608, 0.0692], ["S", 0.2997, 0.2749, 0.0093], ["S", 0.2991, 0.2739, 0.1289], ["W", 0.7996, 0.9408, 0.0693], ["S", 0.4661, 0.6078, 0.0096], ["S", 0.4664, 0.6082, 0.1286], ["W", 0.6327, 0.1073, 0.0695], ["S", 0.2984, 0.7738, 0.0096], ["S", 0.3, 0.775, 0.1292], ["W", 0.7983, 0.4394, 0.0694], ["S", 0.4663, 0.1077, 0.0096], ["S", 0.4658, 0.1077, 0.1291], ["W", 0.9662, 0.7737, 0.0693], ["S", 0.6328, 0.441, 0.0094], ["S", 0.6323, 0.441, 0.1291], ["W", 0.966, 0.2741, 0.0697], ["S", 0.633, 0.9413, 0.0095], ["S", 0.6329, 0.9407, 0.1291], ["Ta", 0.4984, 0.2701, 0.765], ["Ta", 0.7677, 0.8777, 0.2788], ["O", 0.0983, 0.7553, 0.214], ["Ta", 0.0576, 0.2642, 0.5677], ["O", 0.8418, 0.2533, 0.8142], ["O", 0.7511, 0.37, 0.3719], ["O", 0.913, 0.6074, 0.5695], ["O", 0.8887, 0.2829, 0.7097], ["O", 0.5116, 0.4537, 0.7523], ["O", 0.9156, 0.0631, 0.5386], ["O", 0.777, 0.7583, 0.7672], ["Ta", 0.7823, 0.3869, 0.8283], ["O", 0.427, 0.4839, 0.6506], ["O", 0.6835, 0.1117, 0.6496], ["Ta", 0.4395, 0.5444, 0.5786], ["O", 0.5622, 0.9516, 0.3636], ["O", 0.5361, 0.1643, 0.2985], ["O", 0.976, 0.3474, 0.6068], ["O", 0.5937, 0.7484, 0.7122], ["Y", 0.7234, 0.1667, 0.3318], ["Ta", 0.5669, 0.654, 0.7766], ["Ta", 0.6468, 0.9211, 0.6781], ["O", 0.668, 0.0247, 0.7467], ["O", 0.4549, 0.2017, 0.5315], ["O", 0.8763, 0.48, 0.6679], ["O", 0.5848, 0.3184, 0.832], ["Ta", 0.363, 0.1109, 0.3227], ["O", 0.3458, 0.5383, 0.7561], ["O", 0.1264, 0.5446, 0.5126], ["O", 0.3088, 0.2177, 0.7202], ["O", 0.6389, 0.5924, 0.587], ["O", 0.4326, 0.454, 0.5154], ["Ta", 0.3227, 0.3961, 0.707], ["O", 0.7875, 0.0524, 0.2788], ["Ta", 0.8512, 0.1182, 0.4679], ["Ta", 0.3638, 0.2813, 0.4795], ["O", 0.9798, 0.0907, 0.7917], ["O", 0.0495, 0.8989, 0.3769], ["O", 0.8753, 0.6235, 0.3893], ["O", 0.7006, 0.3403, 0.7499], ["O", 0.6055, 0.6154, 0.8432], ["O", 0.4592, 0.836, 0.6583], ["O", 0.4341, 0.9512, 0.4655], ["O", 0.1478, 0.3635, 0.6889], ["Ta", 0.0444, 0.6507, 0.5096], ["O", 0.4969, 0.158, 0.7048], ["O", 0.1903, 0.1924, 0.5308], ["O", 0.1944, 0.6911, 0.8277], ["O", 0.6435, 0.3654, 0.6318], ["O", 0.7134, 0.1552, 0.5044], ["O", 0.1759, 0.6226, 0.6314], ["Ta", 0.5221, 0.083, 0.5187], ["Y", 0.8301, 0.8018, 0.4137], ["Ta", 0.697, 0.2711, 0.6786], ["O", 0.8912, 0.3727, 0.2922], ["Ta", 0.2955, 0.6991, 0.7717], ["O", 0.7519, 0.9019, 0.6241], ["Ta", 0.2644, 0.9912, 0.7191], ["O", 0.2656, 0.9167, 0.6536], ["O", 0.5272, 0.3097, 0.4421], ["O", 0.0138, 0.9126, 0.5789], ["O", 0.8601, 0.7359, 0.657], ["Ta", 0.514, 0.8612, 0.4238], ["O", 0.4157, 0.6968, 0.5722], ["O", 0.0164, 0.2877, 0.4929], ["Ta", 0.9444, 0.5289, 0.3442], ["O", 0.2403, 0.4111, 0.5813], ["Ta", 0.0467, 0.4678, 0.6698], ["O", 0.6862, 0.906, 0.455], ["O", 0.958, 0.0196, 0.4511], ["O", 0.4816, 0.7565, 0.8013], ["O", 0.9021, 0.5744, 0.8113], ["Ta", 0.7239, 0.4673, 0.4308], ["O", 0.3445, 0.2659, 0.3396], ["O", 0.2432, 0.939, 0.8671], ["O", 0.0067, 0.8206, 0.4804], ["O", 0.1473, 0.7207, 0.4428], ["O", 0.8606, 0.9948, 0.709], ["O", 0.0413, 0.141, 0.6234], ["Ta", 0.9414, 0.9462, 0.6404], ["O", 0.9665, 0.8651, 0.8367], ["Ta", 0.0486, 0.0028, 0.5133], ["O", 0.1112, 0.8652, 0.7662], ["O", 0.2256, 0.9912, 0.2778], ["O", 0.8659, 0.6136, 0.2846], ["O", 0.4754, 0.9728, 0.5749], ["O", 0.8592, 0.4984, 0.4797], ["O", 0.0755, 0.9778, 0.6981], ["Ta", 0.8561, 0.1454, 0.7592], ["Ta", 0.0561, 0.8034, 0.271], ["Ta", 0.7827, 0.5712, 0.6187], ["O", 0.3358, 0.9967, 0.3795], ["O", 0.6143, 0.7441, 0.2406], ["Ta", 0.1723, 0.897, 0.4218], ["O", 0.8387, 0.1698, 0.4041], ["O", 0.1338, 0.5757, 0.7307], ["O", 0.9348, 0.8857, 0.2579], ["O", 0.2715, 0.3289, 0.4315], ["O", 0.7372, 0.8169, 0.3445], ["O", 0.1027, 0.7064, 0.3234], ["O", 0.0494, 0.476, 0.3827], ["Ta", 0.316, 0.8068, 0.6072], ["Ta", 0.9552, 0.9139, 0.7664], ["Ta", 0.0505, 0.7492, 0.8446], ["O", 0.391, 0.6724, 0.4205], ["O", 0.3573, 0.0937, 0.7888], ["O", 0.6713, 0.5995, 0.4426], ["O", 0.8248, 0.4172, 0.8971], ["O", 0.2288, 0.0569, 0.4672], ["O", 0.3368, 0.8697, 0.7429], ["Y", 0.1892, 0.4833, 0.4408], ["O", 0.1977, 0.797, 0.5517], ["O", 0.0028, 0.6894, 0.907], ["H", 0.5522, 0.7305, 0.2126], ["H", 0.8048, 0.5606, 0.2569], ["H", 0.3129, 0.2962, 0.3697], ["H", 0.947, 0.3829, 0.2622], ["H", 0.8904, 0.5126, 0.911], ["H", 0.2963, 0.0063, 0.8381], ["H", 0.6755, 0.6607, 0.8694], ["H", 0.2358, 0.9917, 0.8953]]}, "definitions": "The barrier for holes is the channel's valence edge less the insulator's, and that for electrons is the insulator's conduction edge less the channel's. By our own rule, the glass's valence edge passes over one filled level for every 20 anions, which in oxides usually puts it 0.2 to 0.7 eV under the highest, and with nitrogen can put it further. Its conduction edge passes over up to as many empty levels that are spread over fewer than ten atoms.", "run_times": ["r²SCAN and HSE06 on the channel in our DFT code, 2 runs (3 to 12 atoms): 22 to 28 s each on 16 vCPUs (AMD EPYC, Intel Xeon).", "melt, quench and vibrations of the glass with PET-MAD, 6 runs (102 atoms): 2,096 to 2,597 s each on 4 vCPUs (AMD EPYC).", "r²SCAN relaxation of the glass in our DFT code, 6 runs (102 atoms): 348 to 755 s each on 16 vCPUs (AMD EPYC).", "levels of the glass in our DFT code, once with HSE06 and twice with dielectric-dependent PBE0, 6 runs (102 atoms): 241 to 563 s each on 16 vCPUs (AMD EPYC).", "melt and quench of the film with PET-MAD, 16 runs (121 atoms): 1,140 to 2,093 s each on 4 vCPUs (AMD EPYC, Intel Xeon).", "relaxation of the sheet on the film with PET-MAD and D3, 16 runs (157 atoms): 261 to 845 s each on 4 vCPUs (AMD EPYC, Intel Xeon).", "r²SCAN+rVV10 relaxation of the stack in our DFT code, 16 runs (157 atoms): 61 to 223 s each on 16 vCPUs (AMD EPYC, Intel Xeon)."]}